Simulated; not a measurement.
{"formula": "EuPdGe", "space_group": "P2_1/c", "property": "band gap", "method": {"name": "HSE06, without phonons or spin–orbit coupling", "program": "dft", "known_error": "In our tests HSE06 closed several narrow gaps, of up to 0.3 eV, and an optical one of 0.75 eV. A zero can also be false where the real crystal has a lower symmetry."}, "notes": ["The remaining notes are on the crystal's structure and ground state.", "A real form can lie above another if it is made at high pressure or temperature. DFT can also misrank two forms, as r²SCAN puts rutile above anatase, and hcp Co above bcc.", "r²SCAN puts Eu's filled 4f levels too high, which narrows the gap of a compound of divalent Eu or closes it, and its volume can be 5% too small.", "r²SCAN can choose the wrong magnetic order in a metal."], "caution": "The crystal's structure or ground state is in some doubt; see the notes after the results.", "structure": {"cell": {"a": 6.149, "b": 6.016, "c": 7.985, "beta": 116.93}, "sites": [["Eu", "4e", 0.2021, 0.1373, 0.379], ["Pd", "4e", 0.393, 0.6014, 0.3137], ["Ge", "4e", 0.2315, 0.6393, 0.5491]], "relaxed_in": "r²SCAN", "starting_structure": "a measured one from the Crystallography Open Database"}, "values": {"band_gap_eV": 0.0}, "ground_state": {"method": "r²SCAN", "program": "dft", "energy_above_hull_meV_per_atom": 26, "band_gap_eV": 0.0, "magnetic_order": "antiferromagnetic", "kind_of_order_is_decided_in_this_method": false}, "notes_on_the_results": {"notes": ["The remaining notes are on the crystal's structure and ground state.", "The crystal lies 26 meV per atom above another structure of this formula, one built by analogy with a form of EuAuGe, in space group Imm2.", "The magnetic order is undecided, since the lowest states are too close to rank with confidence."]}, "run_times": {"this_property": ["HSE06 single point with band energies, 2 runs (24 atoms, 36 k-points, bands at 9 k-points, spin-polarised): 30 to 34 min each on 32 vCPUs (AMD EPYC).", "PBEsol+U single point, 2 runs (24 atoms, 9 k-points, spin-polarised): 18 s each on 4 vCPUs (AMD EPYC).", "PBEsol+U search for the lowest filling of the orbitals (24 atoms, 9 k-points, spin-polarised, light settings): 2.2 min on 4 vCPUs (AMD EPYC).", "Together these used 34 vCPU-hours."]}}